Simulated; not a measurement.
{"formula": "Rb4AtBr3", "space_group": "Cmmm", "property": "spin–orbit splittings at the band edges", "method": {"name": "r²SCAN with spin–orbit coupling", "program": "dft", "known_error": "In our tests on 11 semiconductors with no atom heavier than tellurium, r²SCAN's split-off energies were typically 5% under the measured ones (in Carrier and Wei, arXiv:cond-mat/0403409), while its gaps are usually too narrow, and its spin splittings have had only one test against measurement (Sakano et al., arXiv:1205.3005)."}, "notes": ["The bands, and so the gap, were made self-consistent with spin–orbit coupling, with no atom moved.", "The crystal has an inversion, which with time reversal keeps every level twofold, so no band's spins are split.", "The remaining notes are on the crystal's structure and ground state.", "Nearly all the compounds of At from which the hull is built are copies of like elements' compounds, so a missing competing phase is likelier than usual.", "Spin–orbit coupling, left out unless a result names it, is strong in At. In our r²SCAN tests it raised four astatides' formation energies by 0.2 eV per At atom, lowered KAtF₄'s by as much, and narrowed the astatides' gaps by up to 0.9 eV.", "The gap in r²SCAN+rVV10 is typically 20 to 30% too narrow, by our tests.", "With spin–orbit coupling a gap in r²SCAN+rVV10 is usually too narrow, so it needn't be nearer the real one than the gap without."], "values": {"r²SCAN_gap_without_the_coupling_eV": 4.02, "r²SCAN_gap_with_the_coupling_eV": 3.37, "valence_top_at": "Γ", "conduction_bottom_at": "Γ", "valence_spin_splitting_meV": 0, "valence_spin_splitting_coefficient_α_eV_Å": 0, "conduction_spin_splitting_meV": 0, "conduction_spin_splitting_coefficient_α_eV_Å": 0}, "structure": {"cell": {"a": 9.919, "b": 14.025, "c": 4.956}, "sites": [["Rb", "4g", 0.2336, 0, 0], ["Rb", "4j", 0, 0.2422, 0.5], ["At", "2c", 0.5, 0, 0.5], ["Br", "2d", 0, 0, 0.5], ["Br", "4e", 0.25, 0.25, 0]], "relaxed_in": "r²SCAN+rVV10", "starting_structure": "a guess, made by putting other elements into another crystal's structure, with its cell estimated from like compounds, by learned potentials and a fit to DFT's volumes"}, "ground_state": {"method": "r²SCAN+rVV10", "program": "dft", "energy_above_hull_meV_per_atom": 17, "magnetic_order": "none"}, "notes_on_the_results": {"notes": ["Without the coupling, the valence edge at Γ has three levels within 282 meV. With it, the second pair of levels there lies 279 meV lower than the first, and the third 1.30 eV lower. The closest fit to one threefold level has a split-off energy of 1.14 eV. That doesn't count as a value, since without the coupling another level lies 624 meV lower, and the coupling here may be strong enough to mingle the two.", "Without the coupling, the conduction edge isn't a threefold level that lies clear of the other bands, so it gets no split-off energy."]}, "run_times": {"this_property": ["r²SCAN single point, 2 runs (8 atoms): 11 s (32 k-points) and 22 s (120 k-points) on 4 vCPUs (Intel Xeon).", "r²SCAN single point with band energies, 2 runs (8 atoms, 32 k-points): 11 s (bands at 4 k-points) and 29 s (bands at 45 k-points) on 4 vCPUs (Intel Xeon).", "r²SCAN+SOC single point with band energies (8 atoms, 32 k-points, with a search for the band edges over many further k-points): 2.6 min on 16 vCPUs (Intel Xeon).", "Together these used 46 vCPU-minutes."]}}